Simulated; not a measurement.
{"material": "amorphous Ge₃₈As₂₃Te₃₉", "family": "infrared chalcogenide glasses", "design": {"base": "Ge", "second": "Te", "second_percent": 39, "third": "As", "third_percent": 23, "fourth": null, "fourth_percent": 0}, "nominal_atomic_percent": {"As": 23.0, "Ge": 38.0, "Te": 39.0}, "method": "One cell of this glass, which learned potentials quenched from the melt and DFT then relaxed. One cell's values scatter about the glass's. The melts were cooled under a load, which was chosen to bring six trial glasses near their measured densities. So fast a quench leaves more disorder than a real glass has, and the composition may really crystallise or unmix. VASP then calculated the cells in r²SCAN+rVV10 at one k-point, without spin. A cell counts as relaxed if no force is over 0.15 eV/Å. A learned potential proposes how the ions follow a strain or a field, and directions in which it slides are pinned. That can leave one cell's modulus a fifth too high. The moduli are Voigt's averages, an upper bound. Neighbours are counted within 0.4 Å of the sum of their covalent radii but not across four-membered rings, and their means are over the atoms. The mean bond length averages each kind of bond's median. The formation energy is from the elements' crystals and molecules, whose runs had their own cutoff and k-meshes, with no correction. The electrons' responses are plain r²SCAN's. The spectrum is of independent electrons on a finer mesh, with the empty bands raised by HSE06's shift. Tauc's line is fitted where α is 100,000 to 400,000 per cm. The index is at 1550 nm, from that spectrum alone. The index leaves out the defects' absorption, below the Tauc gap or under 0.25 eV in r²SCAN. A nearly gapless cell's index can be a fifth from the others'.", "check_against_measurements": {"summary": "Against measurements on chalcogenide films and glasses, this method's mean error, and its root-mean-square error in a change, were: density 3% low and 4% (32 cases, and 1 with no value); Young's modulus 14% low and 20% (32 cases); index 7% high and 11% (18 cases); dielectric constant κ 4% high and 24% (8 cases, and 2 with no value); Tauc gap 22% low and 29% (27 cases). Over amorphous materials of all sorts, they were 1% high and 2% for 50 bond lengths, and 1% high and 13% for 53 coordination numbers. Between like materials the Tauc gap did no better than predicting no change. There were too few cases to judge dielectric constant κ. No formation energy or thermal conductivity was compared.", "properties": {"density": {"bar": "met", "least_change_taken_as_resolved": "10%"}, "Young's modulus": {"bar": "missed, with an error in a change of 20%, against a bar of 13% and 44% for predicting no change", "least_change_taken_as_resolved": "22%"}, "refractive index": {"bar": "missed, with an error in a change of 11%, against a bar of 3.5% and 22% for predicting no change", "least_change_taken_as_resolved": "13%"}, "mean bond length": {"bar": "missed, with an error in a change of 2.7% among films, against a bar of 2% and 22% for predicting no change", "least_change_taken_as_resolved": "4%"}, "mean coordination number": {"bar": "missed, with an error in a change of 13% (15% among films), against a bar of 10% and 69% for predicting no change", "least_change_taken_as_resolved": "17%"}}, "failed": {"Tauc gap, between like materials": "an error in a change of 29%, against a bar of 9% and 24% for predicting no change"}}, "atoms_in_the_cell": {"As": 24, "Ge": 39, "Te": 40}, "density_g_per_cm3": 5.32, "youngs_modulus_gpa": 27.76, "mean_coordination": 2.99, "mean_bond_length_angstrom": 2.62, "formation_energy_ev_per_atom": 0.078, "static_dielectric_constant": 23.319, "refractive_index": 4.702, "tauc_gap_ev": 0.446, "bulk_modulus_gpa": 21.748, "shear_modulus_gpa": 10.782, "electronic_dielectric_constant": 16.032, "hse06_gap_between_levels_at_gamma_ev": 0.88, "failures": [], "structure_from_the_learned_potential": {"cubic_cell_side_angstrom": 14.421, "positions_angstrom": {"As": [[5.836, 13.077, 13.701], [12.689, 1.143, 9.972], [11.411, 13.655, 12.237], [7.651, 8.274, 3.177], [6.597, 10.023, 4.581], [13.797, 4.6, 12.475], [5.349, 10.609, 1.728], [2.722, 13.4, 0.404], [1.548, 8.006, 13.374], [2.53, 11.118, 13.931], [13.726, 13.728, 13.049], [2.607, 6.024, 14.383], [1.072, 8.876, 5.597], [4.563, 6.281, 12.865], [9.493, 9.657, 2.203], [13.899, 1.588, 12.07], [8.09, 11.947, 13.706], [3.244, 7.914, 11.508], [4.974, 10.702, 13.674], [4.865, 13.062, 1.656], [2.836, 5.751, 10.404], [9.86, 8.157, 0.183], [1.052, 13.547, 2.258], [3.0, 10.387, 5.183]], "Ge": [[13.667, 7.04, 13.0], [9.979, 13.469, 14.26], [12.914, 2.13, 6.598], [10.435, 2.4, 1.729], [11.236, 7.828, 4.845], [13.865, 9.723, 3.921], [1.857, 4.69, 12.46], [8.842, 3.924, 10.34], [7.391, 5.734, 7.702], [10.408, 1.414, 4.089], [12.34, 12.004, 10.63], [7.488, 4.761, 3.3], [8.066, 7.545, 11.218], [12.318, 8.1, 0.505], [6.244, 0.662, 3.437], [0.165, 11.195, 2.1], [7.892, 10.101, 6.749], [5.117, 1.545, 1.321], [1.744, 6.689, 4.471], [13.833, 2.924, 8.756], [13.935, 13.49, 9.472], [13.367, 5.018, 10.03], [12.297, 8.175, 11.25], [5.988, 1.76, 10.665], [4.701, 8.597, 5.152], [12.776, 7.767, 2.895], [14.41, 3.404, 3.733], [11.276, 6.422, 9.685], [2.914, 1.956, 5.19], [7.615, 4.75, 13.988], [7.73, 11.3, 1.584], [8.744, 1.548, 7.727], [13.492, 0.002, 0.987], [5.304, 13.94, 7.668], [12.627, 9.572, 7.649], [7.746, 12.301, 10.233], [0.605, 9.979, 8.356], [5.81, 9.706, 8.074], [1.701, 1.316, 11.094]], "Te": [[11.687, 10.473, 5.283], [6.337, 9.886, 10.602], [5.717, 2.164, 7.995], [1.985, 2.573, 8.817], [14.369, 12.368, 7.179], [11.372, 13.385, 2.132], [7.756, 12.799, 7.478], [2.299, 9.767, 1.788], [11.819, 3.778, 4.854], [8.144, 13.223, 3.388], [5.314, 13.485, 10.533], [12.952, 10.612, 0.128], [8.759, 1.306, 10.551], [1.913, 13.2, 10.555], [14.126, 10.15, 11.053], [10.146, 9.471, 12.292], [0.236, 6.093, 2.4], [12.571, 6.926, 6.899], [0.729, 6.73, 9.203], [5.601, 4.152, 1.356], [4.134, 6.786, 3.421], [4.784, 7.367, 7.495], [3.221, 2.474, 12.829], [9.594, 4.958, 1.559], [10.676, 10.829, 9.028], [3.627, 11.171, 7.689], [8.971, 7.777, 8.558], [13.044, 2.587, 1.095], [8.845, 6.791, 5.006], [6.491, 5.09, 10.277], [0.306, 0.917, 5.097], [1.386, 4.639, 5.958], [2.682, 2.054, 2.478], [8.94, 1.446, 14.225], [11.177, 0.233, 6.972], [6.671, 7.366, 14.038], [9.913, 4.077, 7.975], [7.907, 2.471, 4.747], [4.464, 13.903, 5.03], [10.196, 5.368, 12.04]]}}, "structure_relaxed_by_dft": {"cubic_cell_side_angstrom": 14.484, "positions_angstrom": {"As": [[5.802, 13.056, 13.702], [12.706, 1.165, 10.114], [11.462, 13.691, 12.352], [7.746, 8.238, 3.167], [6.716, 9.95, 4.611], [13.921, 4.611, 12.571], [5.355, 10.627, 1.761], [2.685, 13.387, 0.336], [1.62, 7.95, 13.538], [2.555, 11.045, 14.02], [13.773, 13.761, 13.147], [2.647, 5.934, 0.028], [1.109, 8.787, 5.661], [4.627, 6.232, 12.993], [9.571, 9.686, 2.222], [13.968, 1.591, 12.183], [8.083, 12.004, 13.797], [3.29, 7.836, 11.627], [5.014, 10.646, 13.781], [4.836, 13.111, 1.558], [2.885, 5.686, 10.486], [9.895, 8.165, 0.179], [1.044, 13.547, 2.235], [3.011, 10.333, 5.178]], "Ge": [[13.804, 7.064, 13.038], [9.971, 13.535, 14.354], [13.001, 2.117, 6.712], [10.436, 2.403, 1.784], [11.332, 7.786, 4.872], [13.982, 9.7, 3.986], [1.914, 4.61, 12.555], [8.87, 4.093, 10.327], [7.31, 5.914, 7.617], [10.419, 1.382, 4.154], [12.319, 12.002, 10.71], [7.384, 4.81, 3.195], [8.068, 7.887, 11.196], [12.37, 8.065, 0.478], [6.35, 0.643, 3.53], [0.126, 11.197, 2.123], [8.058, 10.12, 6.771], [5.06, 1.425, 1.443], [1.745, 6.648, 4.398], [13.929, 2.93, 8.893], [13.886, 13.541, 9.563], [13.452, 5.021, 10.154], [12.378, 8.143, 11.272], [5.939, 2.054, 10.533], [4.769, 8.582, 5.182], [12.876, 7.769, 2.879], [14.416, 3.381, 3.744], [11.316, 6.336, 9.671], [2.864, 2.066, 5.279], [7.692, 4.746, 13.924], [7.759, 11.313, 1.634], [8.937, 1.631, 7.748], [13.518, 14.468, 1.009], [5.75, 0.03, 7.49], [12.62, 9.548, 7.738], [7.696, 12.625, 10.17], [0.567, 10.093, 8.353], [5.871, 9.913, 8.066], [1.684, 1.217, 11.189]], "Te": [[11.799, 10.473, 5.33], [6.353, 10.172, 10.624], [5.784, 2.617, 7.904], [2.024, 2.439, 8.887], [14.397, 12.49, 7.233], [11.403, 13.428, 2.157], [7.952, 12.987, 7.414], [2.292, 9.792, 1.865], [11.831, 3.698, 4.894], [8.218, 13.166, 3.51], [5.172, 13.809, 9.984], [12.857, 10.622, 0.217], [8.718, 1.481, 10.572], [1.803, 13.161, 10.62], [14.174, 10.143, 11.073], [10.214, 9.511, 12.348], [0.239, 6.062, 2.286], [12.64, 6.917, 6.948], [0.8, 6.691, 9.302], [5.623, 4.052, 1.22], [4.215, 6.711, 3.488], [4.846, 7.509, 7.604], [3.183, 2.324, 12.989], [9.582, 4.941, 1.51], [10.618, 10.889, 9.105], [3.596, 11.25, 7.659], [8.887, 7.928, 8.514], [13.031, 2.566, 1.007], [8.965, 6.724, 4.97], [6.489, 5.209, 10.206], [0.309, 0.925, 5.152], [1.345, 4.607, 5.938], [2.654, 2.094, 2.528], [8.852, 1.408, 14.419], [11.299, 0.191, 7.156], [6.707, 7.32, 14.145], [10.038, 4.181, 7.989], [7.889, 2.546, 4.701], [4.524, 13.965, 5.196], [10.22, 5.426, 12.114]]}}, "run_times": ["melt and quench on a learned NEP in LAMMPS, and an anneal on PET-MAD-S 1.6, 6 runs (97 to 103 atoms): 730 to 1,059 s each on 4 vCPUs (AMD EPYC, Intel Xeon).", "r²SCAN+rVV10 relaxation in VASP, 6 runs (97 to 103 atoms): 536 to 1,422 s each on 16 vCPUs (AMD EPYC, Intel Xeon).", "r²SCAN response to a field in VASP, 3 runs (97 to 103 atoms): 2,798 to 3,577 s each on 16 vCPUs (AMD EPYC).", "r²SCAN+rVV10 force constants in VASP, 3 runs (97 to 103 atoms): 661 to 950 s each on 16 vCPUs (AMD EPYC, Intel Xeon).", "r²SCAN+rVV10 elastic constants in VASP, 6 runs (97 to 103 atoms): 694 to 1,572 s each on 16 vCPUs (AMD EPYC).", "HSE06 levels in VASP, 4 runs (97 to 103 atoms): 201 to 470 s each on 16 vCPUs (AMD EPYC, Intel Xeon).", "r²SCAN optical spectrum in VASP, 4 runs (97 to 103 atoms): 552 to 908 s each on 16 vCPUs (AMD EPYC, Intel Xeon).", "r²SCAN response to a field in VASP, with no result: 105 s on 16 vCPUs (AMD EPYC)."]}